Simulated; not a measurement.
{"formula": "BiCmV2O8", "space_group": "I-4m2", "property": "magnetocrystalline anisotropy and orbital moments", "method": {"name": "r²SCAN with spin–orbit coupling, in the projected form, self-consistently", "program": "dft", "known_error": "On insulators with first-row d³ or high-spin d⁵ ions in our tests, it missed the measured anisotropy by up to 0.35 meV per magnetic atom. On eight of those in the DFT code, second variation missed by up to 0.13 meV, which was half of that crystal's measured value, and gave the wrong sign for one with a tiny anisotropy. r²SCAN has no unique form for spins that can tilt. On 60 random magnets with small cells, in the DFT code but with older PAW data and coarser k-meshes, the spin–orbit part in its multicollinear form, which we trust less, differed from the projected form's by a median of 21%, and had the other sign for 6."}, "notes": ["These values belong to the calculated collinear order, which may well not be the real one, and another order would have others.", "The anisotropy is for 0 K, and includes the dipolar energy.", "An element's sites are numbered as they come in the structure.", "The remaining notes are on the crystal's structure and ground state.", "Nearly all the compounds of Cm from which the hull is built are copies of like elements' compounds, so a missing competing phase is likelier than usual.", "With spin–orbit coupling a gap in r²SCAN is usually too narrow, so it needn't be nearer the real one than the gap without.", "r²SCAN can choose the wrong magnetic order, or give one to a crystal that really has none."], "caution": "The crystal's structure or ground state is in some doubt; see the notes after the results.", "structure": {"cell": {"a": 7.305, "c": 6.425}, "sites": [["Bi", "2a", 0, 0, 0], ["Cm", "2c", 0, 0.5, 0.25], ["V", "2b", 0, 0, 0.5], ["V", "2d", 0, 0.5, 0.75], ["O", "8i", 0.1812, 0, 0.6692], ["O", "8i", 0.3196, 0, 0.0802]], "relaxed_in": "r²SCAN", "starting_structure": "a calculated one, made by putting other elements into a structure from the Materials Project or the Crystallography Open Database, with its cell estimated from like compounds, by learned potentials and a fit to DFT's volumes"}, "values": {"anisotropy_constant_MJ_per_m3": 1.53, "anisotropy_energy_meV_per_magnetic_atom": 1.6, "easy_axis": "c", "direction_is_clear_of_the_known_error": true}, "ground_state": {"method": "r²SCAN", "program": "dft", "energy_above_hull_meV_per_atom": 2, "magnetic_order": "ferromagnetic", "kind_of_order_is_decided_in_this_method": false}, "notes_on_the_results": {"notes": ["The anisotropy is from self-consistent runs with spin–orbit coupling, which is too strong in a 5f shell for second variation. In r²SCAN, without the coupling, the spin moments within atomic spheres are Cm 6.45, V1 0.03 μB. Without spin–orbit coupling, and on a rough k-mesh, the gap is about 2.7 eV. With the coupling, the narrowest in the self-consistent runs is 2.04 eV.", "The easy axis is c. Spins at right angles to it, along a, cost 1.64 meV per magnetic atom more, so K = 1.53 MJ/m³.", "The half-filled 5f shell's orbital moment isn't found here, so no magnetisation, anisotropy field or hardness is given. None of our tests had such a shell.", "The dipolar part is summed over the spin density of the run without spin–orbit coupling. It leaves out each atom's field on itself, taking an atom to be all the points that lie nearest to it.", "In its projected form, r²SCAN sees the spin density only along the direction that is being tested, so a tilt of the spins away from that direction has no exchange field.", "The finest k-mesh has 192 points, with a smearing of 0.05 eV. The directions are compared by their free energies at that smearing. The PAW data and the cutoff, of 594 eV, are the defaults of the DFT code.", "The remaining notes are on the crystal's structure and ground state.", "The magnetic order is undecided, since the lowest states are too close to rank with confidence.", "The gap depends on the order: in r²SCAN and on the same k-points, another state, with opposed spins and no net moment, has a gap that is 0.17 eV wider.", "Without spin–orbit coupling, a wide gap in r²SCAN of an oxide of Bi is typically within about 10% of the measured edge of absorption."]}, "run_times": {"this_property": ["r²SCAN single point (12 atoms, 4×4×4 k-mesh, spin-polarised): 10 s on 8 vCPUs (Intel Xeon).", "NumPy and SciPy, dipolar sum over the spin density: 5 s on 8 vCPUs (Intel Xeon).", "r²SCAN single point with force-theorem magnetic anisotropy, continued from the converged state (12 atoms, 4×4×4 k-mesh, spin-polarised): 32 s on 8 vCPUs (Intel Xeon).", "r²SCAN+SOC single point, 6 runs (12 atoms, non-collinear): from 17 s (4×4×4 k-mesh) to 55 s (192 k-points) on 8 vCPUs (Intel Xeon), summing to 3.7 min.", "Together these used 36 vCPU-minutes."]}}